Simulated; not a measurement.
{"formula": "YPt2B2C", "space_group": "I4/mmm", "property": "phonon-limited electrical resistivity", "method": {"name": "Harmonic phonons and their coupling to the electrons by linear response in PBEsol, with spin–orbit coupling, and then the Boltzmann equation, whose result our own script scales to the converged plasma energy", "program": "dft", "known_error": "In our tests on 16 heavy metals it gave 0.6 to 1.3 times the measured resistivities, and typically 0.85 times."}, "notes": ["The mesh of phonons stands for a supercell 11 Å wide. The electrons' smearing of 0.4 eV, with which the phonons were calculated, can hide a weak charge-density wave. For the sums over the Fermi surface, the phonons and their coupling were interpolated onto a much denser mesh.", "The resistivity that is given without an axis is the inverse of the conductivity's mean over directions, the mean free path is a mean too, and the plasma energy a root mean square.", "In our tests on 19 superconductors, which were without spin–orbit coupling, λ in PBEsol missed the value inferred from experiment by a factor of 1.4 on average.", "It's in PBEsol since we don't run r²SCAN's linear response with spin–orbit coupling."], "caution": "Some of these results are doubtful; see the notes after them.", "values": {"resistivity_300K_microohm_cm": 48, "resistivity_by_axis_300K_microohm_cm": {"a": 47, "c": 52}, "resistivity_rise_300K_percent_per_K": 0.4, "resistivity_77K_microohm_cm": 7.1, "resistivity_of_8nm_wire_along_best_of_three_axes_300K_microohm_cm": 63, "current_weighted_mean_free_path_300K_nm": 3.4, "drude_lifetime_300K_fs": 4.5, "electronic_thermal_conductivity_by_wiedemann_franz_300K_W_per_m_K": 15, "plasma_energy_eV": 4.8, "plasma_energy_by_axis_eV": {"a": 4.8, "c": 4.7}, "root_mean_square_fermi_speed_1e6_m_per_s": 0.49, "states_of_both_spins_at_fermi_level_per_eV_per_atom": 0.46, "electron_phonon_coupling_lambda": 1.28, "transport_electron_phonon_coupling": 1.21, "phonon_energy_below_which_half_of_the_transport_coupling_lies_meV": 13, "phonon_energy_below_which_half_of_the_resistivity_at_77K_lies_meV": 9.7}, "structure": {"cell": {"a": 3.777, "c": 10.803}, "sites": [["Y", "2a", 0, 0, 0], ["Pt", "4d", 0, 0.5, 0.25], ["B", "4e", 0, 0, 0.3636], ["C", "2b", 0, 0, 0.5]], "relaxed_in": "r²SCAN", "starting_structure": "a calculated one from the Materials Cloud three-dimensional crystals database, as copied in the data set Massive Atomic Diversity"}, "ground_state": {"method": "r²SCAN", "program": "dft", "energy_above_hull_meV_per_atom": 62, "magnetic_order": "none"}, "notes_on_the_results": {"notes": ["The values aren't for the structure given, but for the one to which it relaxes again in PBEsol without spin–orbit coupling, where its volume is 1.6% smaller.", "The density of states is averaged over much less than 0.1 eV, and a mean over that range differs from it.", "In μΩ cm, the resistivity is 1207 times the transport coupling, λ_tr, over the square of the plasma energy in eV, times 0.89 for how fully 300 K excites the phonons, and times 0.84 for the rest: the current favours the states that scatter least, and the bands change within kT of the Fermi level. The rise with temperature and the value at 77 K are by Ziman's formula, which at 77 K lay 10 to 80% above the full Boltzmann equation in our tests.", "The wire is a square one along a, the best of three directions at right angles, whose walls scatter every electron diffusely. Wires in other directions may differ: in our two tests on cubic metals, they gave up to 7% more in NiAl, and about twice as much in ReO₃.", "The mean free path isn't scaled to the converged plasma energy, and its convergence with the mesh for the Fermi surface wasn't checked. With an eighth of the points on the mesh for the Fermi surface, the resistivity comes out within 1%, and the wire's differs by under 1%. The density of states on the mesh for the Fermi surface is 4% above the converged one, so λ is probably about as much too high. The figure that is given for the states at the Fermi level is the converged one, and not the mesh's. The phonons' own mesh wasn't refined. The phonons were calculated directly at none of the wavevectors that would double the primitive cell, so an instability there could be missed.", "The Fermi level lies on a narrow peak, where the density of states is 38% above its mean over about 0.2 eV either way. The smeared phonons don't feel that peak, and scattering would wash it out, so λ may be too high."]}, "run_times": {"this_property": ["PBEsol single point, 2 runs (6 atoms): 3 s (147 k-points) and 4 s (1,125 k-points) on 4 vCPUs (AMD EPYC).", "PBEsol relaxation (6 atoms, 512 k-points, 6 steps): 6 s on 4 vCPUs (AMD EPYC).", "PBEsol+SOC DFPT electron–phonon coupling with its ground state, Boltzmann resistivity and Eliashberg equations (6 atoms, 9×9×9 k-mesh, 3×3×3 q-mesh, 22×22×22 fine k- and q-mesh): 45 min on 60 vCPUs (AMD EPYC).", "Together these used 45 vCPU-hours."]}}